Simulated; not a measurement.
{"step": "Al(C2H5)Cl* → AlCl* + C2H5*", "face": "Al₃Ti(110)", "about": "Part of a network of reactions for the thermal atomic layer deposition of Al3Ti on itself. The slab was cut from the crystal at rev-vdW-DF2's lattice (a = 3.833, c = 8.610 Å), and is 8.1 Å thick, with its lowest 57% of atoms held and Al outermost. In rev-vdW-DF2 it had the lowest surface energy of 23 endings of 9 low-index faces that aren't polar, each in its smallest cell, at chemical potentials midway between those of the film's equilibria with its two neighbouring solids. In rev-vdW-DF2's tests of this slab with Cl, CO and an adatom, a finer k-mesh than the energies' moved an energy of adsorption by up to 0.03 eV (1.9%), a wider cell (where the site was the same) by 0.007 eV (0.5%), and more held layers by 0.07 eV (4.5%), where the percentages are of those energies' mean size.", "method": "Plane-wave PAW DFT in our DFT code. rev-vdW-DF2 made the structures and vibrations, from starts that learned potentials proposed, and r²SCAN+rVV10, optB88-vdW and RPBE are single points on those structures. optB88-vdW is close kin to rev-vdW-DF2, so their agreement shows little, and RPBE has no dispersion, so it binds large fragments too weakly. A star marks what is adsorbed. Each fragment is alone in its cell on a clean face, where a film that grows is crowded and rough. Energies are electronic, with no zero-point energy unless they say so. The slab is Al66Ti18, with its lowest 48 atoms held, in a cell of 1.40 nm² by 25 Å, with a dipole correction. Its k-mesh is 2×2 shifted for structures and 3×3 shifted for energies, which are extrapolated from a Gaussian smearing of 0.2 eV. Each energy had a search for lower electronic states. rev-vdW-DF2's also tested for a magnet, and the other methods have spin only where it found one. Wavenumbers are with the slab held still, so by the reduced mass the stretch of a bond to one of its atoms is too low, by up to about half where that atom is much the lighter. Reactants and products are each at their lowest found, and apart, from runs that aren't among those timed here. Atoms count as bonded within 1.22 times the sum of their covalent radii plus 0.1 Å, and hollows of different stacking aren't told apart.", "search": "The learned potential PET-MAD began 18 scans and 40 guesses with the bonds half made, and refined the lowest, which it also tried at 24 other places. Another learned potential climbed from 32 copies of the lowest tops. DFT tried 3 of the lowest paths, and a lower one may exist. Moves between sites and conformers are taken to be faster than the step. One calculator jumped between all these structures, which is the likely cause of any warning on its trajectory's energy.", "known_errors": ["Against 15 barriers of small molecules on Ru, Rh, Ir and NiAl, derived from measurements (three are those of functionals that match molecular beams, one of them RPBE), the mean absolute error was 0.41 eV (46% of the mean size) in rev-vdW-DF2, 0.50 (55%) in r²SCAN+rVV10, 0.35 (39%) in optB88-vdW and 0.16 (18%) in RPBE. On average rev-vdW-DF2 put the 7 from the gas 0.56 eV (77%) too low, the 5 splittings on the surface 0.29 eV (31%) too low and the 3 recombinations 0.28 eV (22%) too high. In rev-vdW-DF2, 29 differences between them of over 0.2 eV (0.87 on average) were 58% off, and 86% had the right sign. So rev-vdW-DF2 missed our pass mark (0.2 eV and 25%, with differences under 50% off and 85% right in sign). RPBE met it. Trends between faces are barely tested. No measured case had a halogen, a precursor or a large ligand, or was on Mo or a silicide.", "In all 26 whole reactions that were checked against tabulated enthalpies (of metal halides, carbonyls and RuO₄), all four methods put the way from the gaseous precursor to the film too far uphill, by a mean 1.6 to 1.9 eV a molecule (47% to 57% of the mean size). Their spread doesn't show this error, and how it's shared among the steps is unknown.", "A random 162 steps were searched again on PET-MAD alone, about three times as hard and from another seed. In rev-vdW-DF2 its top was over 0.1 eV lower (about 14% of a typical barrier) in 24, and that much higher in 11. Only 10 of the lower ones were converged saddles that lead to the products, and those were at most 0.5 eV lower.", "As a test of the program alone, VASP made r²SCAN+rVV10 single points on the same structures for 1099 steps of smaller fragments without spin. Its barriers differed from our DFT code's by a mean 0.004 eV (0.6% of their mean size), and by at most 0.03."], "outcome": "The top is a saddle that was converged on DFT's forces, with a negative curvature along its mode. DFT relaxations from its two sides gave the structures before and after it. Those could stop at 0.05 eV/Å, so either may be a shelf and no true minimum.", "top_above_the_reactants_eV": {"rev-vdW-DF2": 0.4, "r²SCAN+rVV10": 0.4, "optB88-vdW": 0.41, "RPBE": 0.44, "range": "0.04 eV, 10% of their mean size (0.01 eV without RPBE)"}, "reaction_energy_eV": {"rev-vdW-DF2": 0.46, "r²SCAN+rVV10": 0.51, "optB88-vdW": 0.45, "RPBE": 0.36, "range": "0.15 eV, 34% of their mean size (0.06 eV without RPBE)", "signs": "agree"}, "rates": {"about": "By transition-state theory, at kT/h over the highest in free energy of the top and the two sides, with no tunnelling, diffusion or count of equivalent paths. Where two fragments meet, a constant is per site, and is to be multiplied by both coverages. The adsorbate's atoms vibrate harmonically on a rigid slab, with imaginary modes and those under 50 cm⁻¹ raised to that, which understates the entropy of what is loosely bound.", "°C": [200, 300, 400], "forward": {"rev-vdW-DF2_zero_point_change_to_the_top_eV": -0.02, "rev-vdW-DF2_prefactor_over_the_top_at_300_°C_per_s": "1.8e+12", "log10_rate_constant_per_s": {"rev-vdW-DF2": [8.2, 8.9, 9.4], "r²SCAN+rVV10": [8.2, 8.9, 9.4], "optB88-vdW": [8.0, 8.8, 9.3], "RPBE": [7.8, 8.6, 9.1], "range": [0.4, 0.3, 0.3], "range_without_RPBE": [0.2, 0.1, 0.1]}}, "backward": {"rev-vdW-DF2_zero_point_change_to_the_top_eV": -0.01, "rev-vdW-DF2_prefactor_over_the_top_at_300_°C_per_s": "6.2e+11", "log10_rate_constant_per_s": {"rev-vdW-DF2": [12.5, 12.4, 12.3], "r²SCAN+rVV10": [13.0, 12.8, 12.7], "optB88-vdW": [12.3, 12.2, 12.1], "RPBE": [11.0, 11.2, 11.3], "range": [2.0, 1.6, 1.4], "range_without_RPBE": [0.7, 0.6, 0.6]}}}, "in_rev-vdW-DF2": {"apart": {"Al(C2H5)Cl*": "Al to 4 Al and 1 Ti; Cl to 1 Al", "AlCl*": "Al to 4 Al and 1 Ti", "C2H5*": "C to 1 Al"}, "along_the_path": {"before": {"eV_against_the_top_on_the_structures_mesh": -0.39, "parting_Al1–C2_Å": 1.99, "bonded": "Al to 4 Al and 1 Ti; Cl to 1 Al"}, "top": {"eV_against_the_top_on_the_structures_mesh": 0.0, "parting_Al1–C2_Å": 2.59, "bonded": "Al to 4 Al and 1 Ti; C to 1 Al"}, "after": {"eV_against_the_top_on_the_structures_mesh": -0.04, "parting_Al1–C2_Å": 3.23, "bonded": "Al to 4 Al and 1 Ti; C to 1 Al"}}, "at_the_top": {"bonds_to_the_slab_Å": {"Al1–Ti(s)": [2.56], "Al1–Al(s)": [2.71, 2.83, 2.98, 3.05], "C2–Al(s)": [2.09]}, "own_bonds_Å": {"C2–H3": 1.11, "C2–H4": 1.11, "C2–C5": 1.53, "C5–H6": 1.1, "C5–H7": 1.1, "C5–H8": 1.1, "Al1–Cl9": 2.15}, "bader_charge_e": -0.86, "bader_charges_e": {"Al1": 0.72, "C2": -0.75, "H3": 0.01, "H4": -0.01, "C5": 0.03, "H6": 0.0, "H7": -0.03, "H8": -0.01, "Cl9": -0.81}, "work_function_eV": {"clean": 4.3, "with_it": 4.42}, "d_band_centre_of_the_bonded_atoms_when_clean_eV": 1.23, "largest_move_of_a_slab_atom_Å": 0.26, "wavenumbers_cm-1": "65i 34 69 78 93 143 161 168 216 233 385 496 530 867 931 976 1156 1192 1363 1389 1421 1443 2877 2902 2909 2959 2980", "structure_Å": "Al1 0.00 0.00 1.27; C2 -1.28 1.99 2.32; H3 -1.32 3.09 2.41; H4 -0.34 1.75 2.86; C5 -2.48 1.37 3.05; H6 -2.47 1.61 4.13; H7 -3.43 1.74 2.64; H8 -2.50 0.27 2.97; Cl9 0.55 -0.78 3.19; Ti(s) 0.08 -0.17 -1.28; Al(s) -1.32 -2.33 -0.02; Al(s) 1.47 2.02 -0.06; Al(s) 1.45 -2.34 -0.04; Al(s) -1.36 2.09 0.23"}}, "notes": ["In rev-vdW-DF2, r²SCAN+rVV10, optB88-vdW the top lies below the reactants or the products, so the barrier is only the rise to the higher of those."], "run_times": ["a search for a fragment's poses with the learned potential PET-MAD (93 atoms): 1,032 s on 16 vCPUs (Intel Xeon).", "a search for a step's saddles with the learned potential PET-MAD (93 atoms): 757 s on 16 vCPUs (AMD EPYC).", "rev-vdW-DF2 search for a saddle and its ends in our DFT code, with the learned potential PET-MAD choosing the steps, 2 runs (93 atoms): 352 to 588 s each on 16 vCPUs (AMD EPYC, Intel Xeon).", "rev-vdW-DF2 relaxation of a slab in our DFT code (84 atoms): 22 s on 16 vCPUs (AMD EPYC).", "rev-vdW-DF2 single point on a slab in our DFT code, with a search for lower electronic states, 3 runs (84 to 93 atoms): 16 to 294 s each on 16 vCPUs (AMD EPYC, Intel Xeon).", "r²SCAN+rVV10 single point on a slab in our DFT code, with a search for lower electronic states, 2 runs (84 to 93 atoms): 87 to 106 s each on 16 vCPUs (AMD EPYC).", "optB88-vdW single point on a slab in our DFT code, with a search for lower electronic states, 2 runs (84 to 93 atoms): 23 to 32 s each on 16 vCPUs (AMD EPYC).", "RPBE single point on a slab in our DFT code, with a search for lower electronic states, 2 runs (84 to 93 atoms): 21 to 32 s each on 16 vCPUs (AMD EPYC).", "searches for saddles and their ends with a learned potential, and not DFT (93 atoms): 56 s on one shared H100.", "rev-vdW-DF2 force constants of an adsorbate by finite differences in our DFT code, 2 runs (93 atoms): 352 to 1,315 s each on 16 vCPUs (AMD EPYC, Intel Xeon)."]}